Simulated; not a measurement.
{"property": "core-level binding energies and their shifts (XPS)", "surface": "bare Rh(111)", "species": "S (sulfur atom), adsorbed whole. It is bonded to 3 Rh of the surface, in a hollow with no atom of the next layer beneath it.", "structure_from": "r²SCAN+rVV10 in our DFT code relaxed it, after a search with a learned potential. It's the lowest structure found in which the adsorbate stays whole, and its reactions, which may lead lower, weren't searched for. In that functional it lies at -5.74 eV from the clean slab and the free adsorbate.", "series": ["Core levels after adsorption of single atoms on bare Rh(111), changing the element", "Core levels after adsorption of S on the close-packed faces of bare metals, changing the metal"], "slab": "The slab was cut from the bulk crystal, with 4 atomic layers. The lowest 2 are held at the bulk's places. Here its cell has 64 Rh and S in all, on 0.99 nm², which makes 1.01 of the added species per nm².", "definition": "A binding energy is the energy that takes one electron out of that atom's core shell, with the other electrons relaxed and the nuclei held, as in the main line of an X-ray photoelectron spectrum (XPS). It counts from the Fermi level. For a shift from a gas, the clean face's work function is added. A shift is this line less the other, so that a positive one is a higher binding energy. Its initial-state part is the change in the depth of the shell's Kohn–Sham level without a hole, and its final-state part is the rest, which is negative where the hole is better screened. Satellites, multiplets and vibrations are left out.", "method": "Plane-wave PAW DFT in VASP 6.6.1, in r²SCAN, RPBE and PBEsol, all on that one structure, with a cutoff of 450 eV, real-space projectors, Gaussian smearing of 0.15 eV, a Γ-centred 3×3 mesh, and the Coulomb kernel cut off across the vacuum. The PAW files are Rh and S_GW. Each energy is the difference of two self-consistent total energies, with and without the hole (ΔSCF). The hole is spherical and has no spin, and the rest of the core is frozen. The runs have no spin. The electron goes to the Fermi level. Our own classical correction, for a charge and its mirror image with the calculated dipole, takes out the repulsion of the hole's periodic images. Charges are Bader's, from critic2, and count the hole's own. They're only a rough guide to a shift, since a hole makes its atom's basin swell, and the border between two atoms of one element moves easily. So a species' gain of Bader electrons overstates what the hole draws from the slab, most of all where its atom is bonded to the surface. A bond here is a distance within about 0.4 Å of the sum of two covalent radii.", "scale": "The calculation gives only differences, so each functional is made to match one measured line of each element, which no shift depends on: S 2p3/2 at 170.2 eV in H2S gas (as given by Jolly, 1980); Rh 3d5/2 at 307.2 eV from the Fermi level in rhodium (as given by the X-Ray Data Booklet).", "known_errors": "Our lab check was on faces of metals, clean and with atoms or small molecules. r²SCAN missed 19 measured shifts of the substrate's own top atoms by 0.07 eV on average, or 20% of their mean size (RPBE by 0.06 eV and PBEsol by 0.06 eV), and by 0.1 at most, and had the right sign in 15 of the 15 of 0.2 eV or more. It missed 34 binding energies by 0.20 eV on average, or 0.05% (RPBE by 0.26 eV and PBEsol by 0.27 eV), and by 0.7 at most. In a change of those from one species or surface to another it missed by 0.29 eV, or 23% of the changes' mean size. That met our own marks. On the molecules by which we chose the PAW files, r²SCAN's shifts differed on average from those of all-electron PySCF, whose whole core relaxes, by 0.29 eV for S (6%; 6 molecules; 0.05 eV in the final-state part alone). No all-electron calculation has tested the frozen core of Rh. In tests on Al, Cu or Ru, a line moved by 0.02 eV on average and 0.07 at most with the holes twice as far apart, at the same coverage (6 holes, in PBEsol); by 0.01 eV on average and 0.02 at most with a finer k-mesh (6 holes, in PBEsol); by 0.04 eV on average and 0.14 at most with a cutoff of 600 eV and exact projectors (6 holes, in r²SCAN). At the top of a tall species the holes' distance moved one by 0.11 eV. No thicker slab of a metal was tested. No shift of a surface species from a free molecule was checked against measurements, and such a one also has the error of the face's vacuum level. The lines are for this coverage, and include the field of the species in the other cells. In three PBEsol tests outside metals, a quarter of the coverage moved a line by 0.14 to 0.37 eV, or 14 to 27% of the species' change to the vacuum level. A line also depends on its structure: bonds 0.02 Å shorter moved one molecule's Hf 4f by 0.22 eV.", "substrate": {"about": "Its own lines are of a hole in a supercell of 64 atoms of the bulk crystal, at the slab's calculated lattice. The scales' crystals have lattices of their own, so even a pure metal's line can differ a little from the one that sets its scale.", "binding_energy_eV": {"Rh 3d5/2": {"r²SCAN": 307.22, "RPBE": 307.22, "PBEsol": 307.22}}, "clean_face's_work_function_eV": {"r²SCAN": 5.14, "RPBE": 4.97, "PBEsol": 5.29}, "work_function_with_the_species_in_r²SCAN_eV": 5.19}, "lines": [{"line": "S 2p3/2", "atom": "S1", "which_is": "S, bonded to 3 Rh of the surface", "atoms_like_it_with_itself": 1, "bond_lengths_ang": {"surface Rh": [2.24, 2.25, 2.25]}, "height_over_the_clean_face's_outermost_heavy_atom_ang": 1.7, "binding_energy_eV": {"r²SCAN": 161.56, "RPBE": 161.67, "PBEsol": 161.77}, "shifts": [{"from": "free H2S's S bonded to 2 H", "eV": {"r²SCAN": -3.51, "RPBE": -3.56, "PBEsol": -3.14}, "initial-state_part_in_r²SCAN_eV": 1.27, "final-state_part_in_r²SCAN_eV": -4.78}], "in_r²SCAN": {"bader_charge_without_and_with_the_hole_e": [-0.25, -0.33], "species'_gain_of_bader_electrons_with_the_hole": 1.08, "correction_for_the_hole's_images_already_included_eV": 0.0}}, {"line": "Rh 3d5/2", "atom": "Rh2", "which_is": "surface Rh bonded to 9 Rh, and to S of the species", "atoms_like_it_with_itself": 3, "bond_lengths_ang": {"Rh": "2.64 to 2.76", "species S": [2.24]}, "height_over_the_clean_face's_outermost_heavy_atom_ang": 0.1, "binding_energy_eV": {"r²SCAN": 307.08, "RPBE": 307.06, "PBEsol": 307.04}, "shifts": [{"from": "the substrate's own line", "eV": {"r²SCAN": -0.14, "RPBE": -0.16, "PBEsol": -0.18}, "initial-state_part_in_r²SCAN_eV": -0.28, "final-state_part_in_r²SCAN_eV": 0.14}], "in_r²SCAN": {"bader_charge_without_and_with_the_hole_e": [0.03, -0.09], "correction_for_the_hole's_images_already_included_eV": 0.0}}], "agreement_of_the_functionals": {"shifts_whose_sign_they_agree_on": 2, "shifts_whose_sign_they_disagree_on": 0, "their_mean_span": "0.23 eV, or 12% of the shifts' mean size"}, "clean_face's_top_atoms'_binding_energies_in_r²SCAN_eV": ["Rh bonded to 9 Rh, 0.0 Å deep: 306.79", "Rh bonded to 12 Rh, 2.2 Å deep: 307.41"], "structure": {"about": "In Å, with z along the outward normal. The atoms with lines are numbered, and the rest of the species and the slab's nearest atoms follow.", "cell_ang": [[10.714, 0.0, 0.0], [-5.357, 9.279, 0.0], [0.0, 0.0, 19.0]], "atoms": ["S1 0.00 0.00 0.00", "Rh2 -1.37 0.79 -1.58", "Rh 0.02 -1.59 -1.59", "Rh 1.39 0.78 -1.59", "Rh -4.01 0.77 -1.67", "Rh -2.67 3.09 -1.67", "Rh -2.66 1.54 -3.82", "Rh -2.71 -1.57 -1.67", "Rh 0.01 3.13 -1.67", "Rh -1.32 -0.78 -3.82", "Rh 0.01 1.53 -3.82", "Rh 2.73 -1.58 -1.67"]}, "run_times": ["the ground state of a slab in VASP, in PBEsol and then RPBE and then r²SCAN (65 atoms): 1,202 s on 16 vCPUs (Intel Xeon).", "a core hole of a slab in VASP, in PBEsol and then RPBE and then r²SCAN, 2 runs (65 atoms): 2,323 to 3,140 s each on 16 vCPUs (AMD EPYC)."]}